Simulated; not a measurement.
{"title": "Next cycle's ligand exchange, on α-cristobalite SiO₂(101) with 4.9 single silanols per nm²: first HfCl₄ binds at O–H and loses Cl as HCl; then H₂O replaces the grafted group's Cl with OH, releasing HCl (three times); and in this step GaMe₃ binds at the grafted group's O–H and loses Me as CH₄", "sort": "next cycle's ligand exchange", "process": "Steps of this sort occur in a precursor's half-cycle of atomic layer deposition. These molecules and this surface are one of many combinations that were calculated for comparison, and need not be a working process.", "equation": "Hf–O–H* + GaMe₃ → Hf–O–GaMe₂* + CH₄", "notation": "A star marks what is bound to the surface. The atoms before a grafted atom count the surface's hydrogens that its ligands have taken, and it may be bonded to more. Me is methyl.", "surface": "α-cristobalite SiO₂(101) with 4.9 single silanols per nm², carrying the product of O–H* + HfCl₄ → O–HfCl₃* + HCl, and then of O–HfCl₃* + H₂O → O–HfCl₂(OH)* + HCl, and then of O–HfCl₂(OH)* + H₂O → O–HfCl(OH)₂* + HCl, and then of O–HfCl(OH)₂* + H₂O → O–Hf(OH)₃* + HCl. Its Hf atom is bonded to one O and one OH of the face's own", "molecules": ["HfCl₄, hafnium tetrachloride", "H₂O, water", "GaMe₃, trimethylgallium (TMGa)", "CH₄, methane"], "series": [{"series": "on α-cristobalite SiO₂(101) with 4.9 single silanols per nm²: first HfCl₄ binds at O–H and loses Cl as HCl; then H₂O replaces the grafted group's Cl with OH, releasing HCl (three times); and in this step MMe₃ binds at the grafted group's O–H and loses Me as CH₄", "what_changes": "the central atom M", "here": "Ga"}, {"series": "on α-cristobalite SiO₂(101) with 4.9 single silanols per nm², at a grafted M–OH: GaMe₃ binds at O–H and loses Me as CH₄", "what_changes": "the hydroxide or amide that is grafted beneath", "here": "Hf(OH)₃"}], "method": {"slab": "The slab was cut from the bulk crystal, with two sheets of tetrahedra. Its lowest layers are held at the bulk's places, and their cut bonds are capped with H. Its top was annealed with the learned potential PET-MAD-S 1.6, and r²SCAN+rVV10 then chose among several forms. The cell has r²SCAN+rVV10's own lattice constants. For this record DFT relaxed all but the 40 held atoms of the slab's 118 (HfSi₃₂H₁₈O₆₇), in a periodic cell of 12.86 by 12.86 Å at 99° (1.63 nm²) that is 27.5 Å high.", "dft": "Plane-wave PAW DFT in our DFT code, with a cutoff of 540 eV (around which the plane waves fade out), the Γ point alone, Gaussian smearing of 0.01 eV and a dipole correction. Each gas is one molecule in a box, at the same cutoff. Structures were converged on r²SCAN+rVV10's own forces, to 0.03 eV/Å unless a doubt says otherwise, by our optimiser, in which a learned potential only chooses the next point. Each energy is then a single point with a search for lower electronic states, magnetic ones included. The values in HSE06-D3(BJ), rev-vdW-DF2, RPBE and ωB97M-V are such single points on r²SCAN+rVV10's structures, and not those methods' own minima or saddles. RPBE has no dispersion term, so can put a state that dispersion binds, as it does a large adsorbed molecule, far too high.", "search": "Paths were searched with the potential PET-MAD (PET-MAD-S 1.6, learned from r²SCAN without spin), with D3(BJ) added. From 8 choices of reacting atoms it relaxed 224 poses with the bonds half made, tried to climb from 32 of them to saddles, and drove the bonds from 20 other starts, and found 51 paths, repeats included. The choices were of these sorts: at an OH bonded to one Hf, with that group's own hydrogen; at an OH bonded to one Hf, with the proton of a neighbour, an OH bonded to one Hf. A second learned potential made 186 further searches for saddles and relaxed 200 poses of the adsorbed gas. The path that is given began as the second potential's proposal. 10 of the lowest paths were then tried in DFT. The record gives one that runs downhill from the gas if there is one, and otherwise the lowest, preferring those without side reactions. Each saddle has a negative curvature in DFT, and was followed down on both sides. A lower path, or another reaction altogether, may exist. Any barrier between the gas and the path's start wasn't searched for in DFT.", "zero_point_terms": "They are harmonic, from the vibrations of 16 atoms at and around the reacting bonds, with all the others held. Each is for r²SCAN+rVV10's own states, and needn't suit a method whose value is between others.", "warnings": "The optimiser's points go through the program's interface for dynamics, which can warn of a trajectory's energy whenever the search jumps to an unrelated structure. A real change of electronic state at a given structure shows against its single point, and is then listed as a doubt."}, "known_errors": ["This sort of step missed our check against measurements. Against 4 measured apparent activation energies, of silanes with silica's OH and of water with Al–CH₃, with zero-point terms added, r²SCAN+rVV10 was off by 0.27 eV on average (31% of their mean size), and too low in 2. On the same structures the error was 0.26 eV (30%) in HSE06-D3(BJ), 0.28 eV (33%) in rev-vdW-DF2, 0.48 eV (56%) in RPBE. Of 5 differences over 0.3 eV between those cases, r²SCAN+rVV10 had the right sign in 3, and was off by 0.45 eV (55%) on average. One reference was measured in supercritical CO₂, and one is our slope through two measured rates. No barrier of a metal precursor, or on a nitride, was checked. As a rough test of energies, one molecule's ligand exchanges in r²SCAN+rVV10 released this share of a whole cycle's measured heat, which includes the film's condensation: 72% for Al₂O₃.", "In 97 random steps of this kind, searched with one potential, a second search with twice the tries found a path more than 0.1 eV lower, or one with no barrier, in 16, where barriers averaged 0.9 eV. Three slower ones hadn't ended, and neither search can find a mechanism that wasn't among its routes.", "On our structures, mostly of non-metals, VASP's single points repeated 133 of r²SCAN+rVV10's barriers to 0.008 eV on average (1% of their mean size), and 159 reaction energies to 0.012 eV (1%). A finer k-mesh moved such values by under 0.01 eV on average (under 1%), and by 0.17 eV at most.", "Energies are electronic ones, extrapolated to no smearing, with no zero-point, thermal or entropy terms and no spin–orbit coupling. They hold for this slab and coverage, and the slab's size wasn't varied for this case."], "reacting_bonds": {"site_and_mechanism": "at an OH bonded to one Hf, with that group's own hydrogen", "bonds_to_form": ["H118–C124", "Ga119–O117"], "bonds_to_break": ["O117–H118", "Ga119–C124"]}, "outcome": "One saddle was found on the path.", "values": [{"quantity": "barrier", "definition": "The energy of the saddle less that of the path's start.", "eV": {"r²SCAN+rVV10": 0.74, "HSE06-D3(BJ)": 0.8, "rev-vdW-DF2": 0.69, "RPBE": 0.75, "ωB97M-V": 0.95}, "agreement": "The slab's 4 methods with dispersion span 0.26 eV, or 35% of r²SCAN+rVV10's value.", "zero_point_term_to_add_eV": {"r²SCAN+rVV10": -0.08}}, {"quantity": "saddle's energy from the gas", "definition": "The energy of the saddle less that of the reactants apart. It's negative where the saddle lies below the gas's level.", "eV": {"r²SCAN+rVV10": -0.15, "HSE06-D3(BJ)": -0.07, "rev-vdW-DF2": 0.0, "RPBE": 0.86, "ωB97M-V": 0.08}, "agreement": "The slab's 4 methods with dispersion disagree on the sign, and span 0.23 eV, or 153% of r²SCAN+rVV10's value. RPBE, without dispersion, has the opposite sign to r²SCAN+rVV10.", "zero_point_term_to_add_eV": {"r²SCAN+rVV10": -0.01}}, {"quantity": "reverse barrier", "definition": "The energy of the saddle less that of the path's end.", "eV": {"r²SCAN+rVV10": 1.44, "HSE06-D3(BJ)": 1.45, "rev-vdW-DF2": 1.43, "RPBE": 1.53, "ωB97M-V": 1.57}, "agreement": "The slab's 4 methods with dispersion span 0.14 eV, or 10% of r²SCAN+rVV10's value.", "zero_point_term_to_add_eV": {"r²SCAN+rVV10": -0.12}}, {"quantity": "largest rise", "definition": "Each method's own largest rise from one state to a later one, between the reactants and the products, among the states that it calculated. In r²SCAN+rVV10 it's from the path's start to the saddle.", "eV": {"r²SCAN+rVV10": 0.74, "HSE06-D3(BJ)": 0.8, "rev-vdW-DF2": 0.69, "RPBE": 0.86, "ωB97M-V": 0.95}, "agreement": "The slab's 4 methods with dispersion span 0.26 eV, or 35% of r²SCAN+rVV10's value.", "zero_point_term_to_add_eV": {"r²SCAN+rVV10": -0.08}}, {"quantity": "adsorption energy", "definition": "The energy of the path's start less that of the reactants apart. It's negative where the gas binds, before it reacts. Only places near the reacting sites were searched.", "eV": {"r²SCAN+rVV10": -0.89, "HSE06-D3(BJ)": -0.87, "rev-vdW-DF2": -0.69, "RPBE": 0.11, "ωB97M-V": -0.87}, "agreement": "The slab's 4 methods with dispersion agree on the sign, and span 0.20 eV, or 22% of r²SCAN+rVV10's value. RPBE, without dispersion, has the opposite sign to r²SCAN+rVV10.", "zero_point_term_to_add_eV": {"r²SCAN+rVV10": 0.07}}, {"quantity": "reaction energy", "definition": "The energy of the products apart less that of the reactants apart. It's negative where the step releases energy. The surface after was relaxed from this path's end, and may not be in its lowest form.", "eV": {"r²SCAN+rVV10": -1.46, "HSE06-D3(BJ)": -1.4, "rev-vdW-DF2": -1.35, "RPBE": -0.72, "ωB97M-V": -1.37}, "agreement": "The slab's 4 methods with dispersion agree on the sign, and span 0.11 eV, or 8% of r²SCAN+rVV10's value. RPBE, without dispersion, has the same sign as r²SCAN+rVV10.", "zero_point_term_to_add_eV": {"r²SCAN+rVV10": 0.07}}, {"quantity": "reaction energy to the lowest product found", "definition": "The same equation's energy, to the lowest product of a separate search over sites and conformers, which a learned potential proposed and DFT relaxed. No path to that product was calculated. This case's series take this value. Its route or site, before it relaxed: at an OH on Hf, with the proton of a neighbour, an OH bonded to one Hf and one Si, with the protons on and beside the graft free to move. In it O104 is bonded to Si81 and Hf110; O105 is bonded to H115 and Si82; O111 is bonded to H113, Ga119 and Hf110; H113 is bonded to O111; O114 is bonded to H116 and Hf110; H115 is bonded to O105; H116 is bonded to O114; O117 is bonded to H118, Ga119 and Hf110; H118 is bonded to O117; Ga119 is bonded to O111, C128, C124 and O117.", "eV": {"HSE06-D3(BJ)": -2.5, "rev-vdW-DF2": -2.38, "RPBE": -1.91, "ωB97M-V": -2.53}}, {"quantity": "reaction energy before anything leaves", "definition": "The energy of the path's end less that of the reactants apart.", "eV": {"r²SCAN+rVV10": -1.59, "HSE06-D3(BJ)": -1.52, "rev-vdW-DF2": -1.43, "RPBE": -0.66, "ωB97M-V": -1.5}, "agreement": "The slab's 4 methods with dispersion agree on the sign, and span 0.16 eV, or 10% of r²SCAN+rVV10's value. RPBE, without dispersion, has the same sign as r²SCAN+rVV10.", "zero_point_term_to_add_eV": {"r²SCAN+rVV10": 0.11}}, {"quantity": "desorption energy of what leaves", "definition": "The energy of the products apart less that of the path's end. It includes the surface's relaxation afterwards, and no barrier to it was searched for.", "eV": {"r²SCAN+rVV10": 0.13, "HSE06-D3(BJ)": 0.12, "rev-vdW-DF2": 0.09, "RPBE": -0.06, "ωB97M-V": 0.12}, "agreement": "The slab's 4 methods with dispersion agree on the sign, and span 0.04 eV, or 31% of r²SCAN+rVV10's value. RPBE, without dispersion, has the opposite sign to r²SCAN+rVV10.", "zero_point_term_to_add_eV": {"r²SCAN+rVV10": -0.04}}], "rate_constants": {"about": "log₁₀ of rates in s⁻¹ over one saddle at one site, by harmonic transition-state theory. Each takes its method's energies, and r²SCAN+rVV10's quantum vibrations of the atoms that the zero-point terms cover, with those under 50 cm⁻¹ raised to that. The spread is that of the methods with dispersion. It isn't the whole error, since tunnelling, other paths, anharmonic motion and the other atoms' entropy are left out. None is given where a barrier is too low for the theory, or from a molecule that the method binds by under 3kT. They haven't been checked against measurements, and aren't rates of growth or etching.", "tables": [{"of": "From the gas over the saddle. It's for a free site and an ideal gas at 1 Torr, and holds while adsorbed molecules mostly desorb again. None is given where they would mostly fill the site.", "rates": [{"celsius": 100, "log10_per_second": {"r²SCAN+rVV10": 1.6, "HSE06-D3(BJ)": 0.5, "rev-vdW-DF2": -0.4, "RPBE": -12.1, "ωB97M-V": -1.5}, "spread_in_decades": 3.1}, {"celsius": 200, "log10_per_second": {"r²SCAN+rVV10": 1.1, "HSE06-D3(BJ)": 0.3, "rev-vdW-DF2": -0.5, "RPBE": -9.7, "ωB97M-V": -1.3}, "spread_in_decades": 2.4}, {"celsius": 300, "log10_per_second": {"r²SCAN+rVV10": 0.8, "HSE06-D3(BJ)": 0.1, "rev-vdW-DF2": -0.5, "RPBE": -8.1, "ωB97M-V": -1.2}, "spread_in_decades": 2.0}, {"celsius": 400, "log10_per_second": {"r²SCAN+rVV10": 0.6, "HSE06-D3(BJ)": 0.0, "rev-vdW-DF2": -0.5, "RPBE": -6.9, "ωB97M-V": -1.0}, "spread_in_decades": 1.6}]}, {"of": "From the path's start over the saddle. The molecule can desorb instead, so this doesn't rank gases by how readily they react.", "rates": [{"celsius": 100, "log10_per_second": {"r²SCAN+rVV10": 3.2, "HSE06-D3(BJ)": 2.4, "rev-vdW-DF2": 3.9, "RPBE": null, "ωB97M-V": 0.4}, "spread_in_decades": 3.5}, {"celsius": 200, "log10_per_second": {"r²SCAN+rVV10": 5.0, "HSE06-D3(BJ)": 4.5, "rev-vdW-DF2": 5.6, "RPBE": null, "ωB97M-V": 2.9}, "spread_in_decades": 2.7}, {"celsius": 300, "log10_per_second": {"r²SCAN+rVV10": 6.2, "HSE06-D3(BJ)": 5.8, "rev-vdW-DF2": 6.7, "RPBE": null, "ωB97M-V": 4.4}, "spread_in_decades": 2.3}, {"celsius": 400, "log10_per_second": {"r²SCAN+rVV10": 7.1, "HSE06-D3(BJ)": 6.7, "rev-vdW-DF2": 7.5, "RPBE": null, "ωB97M-V": 5.5}, "spread_in_decades": 2.0}]}, {"of": "Backwards from the path's end over the saddle. The molecule can desorb instead, so this doesn't rank gases by how readily they react.", "rates": [{"celsius": 100, "log10_per_second": {"r²SCAN+rVV10": -6.8, "HSE06-D3(BJ)": null, "rev-vdW-DF2": null, "RPBE": null, "ωB97M-V": null}}]}]}, "notes": ["In the search for the lowest product the protons around the graft could move. So its bridging O usually keeps an H, with a neighbouring group having lost one instead, and the graft can gain a further bond to the surface. The equation shows neither."], "states": {"about": "All of these are r²SCAN+rVV10's, unless a key names another method. An atom's number is its place in the cell, and a bonded neighbour is any atom within about 1.3 times the sum of the covalent radii, which at a saddle can be a mere contact. Energies count from the surface before the step, with any arriving gas far away. An imaginary wavenumber is from DFT's curvature along a direction that the optimiser's model gave, so its size is a lower limit. Stiff vibrations are the harmonic ones above 1300 cm⁻¹, of the atoms around the reacting bonds alone. A slab's gap and edges are those of the whole thin slab at its k-points, surface states and underside included, so they aren't the material's own. Where a molecule has no bound empty level, its LUMO is a state of its box. The dipole is the whole cell's, and is positive where its positive end is on top.", "in_order": [{"state": "the surface before the step", "is": "a minimum", "lengths_Å": {"O117–H118": 0.95}, "stiff_vibrations_per_cm": [3956], "bonded_neighbours_Å": {"O117": "H118 0.95, Hf110 1.91", "H118": "O117 0.95"}, "bader_charges_e": {"O117": -1.26, "H118": 0.62}, "gap_eV": {"r²SCAN+rVV10": 6.48, "HSE06-D3(BJ)": 7.47}, "band_edges_from_the_vacuum_eV": {"r²SCAN+rVV10": {"highest_filled": -7.73, "lowest_empty": -1.25}, "HSE06-D3(BJ)": {"highest_filled": -8.62, "lowest_empty": -1.15}}, "dipole_e_Å": 0.34}, {"state": "the arriving gas", "is": "a molecule of GaC₃H₉", "lengths_Å": {"Ga119–C124": 1.96}, "bonded_neighbours_Å": {"Ga119": "C120 1.96, C128 1.96, C124 1.96", "C124": "H126 1.09, H127 1.09, H125 1.09, Ga119 1.96"}, "bader_charges_e": {"Ga119": 1.31, "C124": -0.41}, "homo_lumo_gap_eV": {"r²SCAN+rVV10": 5.44, "HSE06-D3(BJ)": 6.18}}, {"state": "the path's start", "is": "a minimum", "energy_eV": -0.89, "lengths_Å": {"H118–C124": 2.85, "Ga119–O117": 2.2, "O117–H118": 0.96, "Ga119–C124": 1.98}, "bonded_neighbours_Å": {"O117": "H118 0.96, Hf110 1.99, Ga119 2.20", "H118": "O117 0.96", "Ga119": "C120 1.97, C124 1.98, C128 1.99, O117 2.20", "C124": "H127 1.09, H125 1.09, H126 1.09, Ga119 1.98"}, "bader_charges_e": {"O117": -1.27, "H118": 0.61, "Ga119": 1.39, "C124": -0.4, "sum over the atoms from the gas": -0.02}, "gap_eV": {"r²SCAN+rVV10": 4.46, "HSE06-D3(BJ)": 5.1}, "dipole_e_Å": 0.22}, {"state": "the saddle", "is": "a saddle", "energy_eV": -0.15, "lengths_Å": {"H118–C124": 1.45, "Ga119–O117": 2.08, "O117–H118": 1.2, "Ga119–C124": 2.18}, "angles_deg": {"O117–H118–C124": 165, "Ga119–C124–H118": 57, "H118–O117–Ga119": 62, "C124–Ga119–O117": 76}, "imaginary_wavenumber_per_cm": 1213, "bonded_neighbours_Å": {"O117": "H118 1.20, Hf110 1.92, Ga119 2.08", "H118": "O117 1.20, Ga119 1.85", "Ga119": "H118 1.85, C120 1.94, C128 1.95, C124 2.18, O117 2.08", "C124": "H127 1.09, H126 1.09, H125 1.10, Ga119 2.18"}, "bader_charges_e": {"O117": -1.29, "H118": 0.49, "Ga119": 1.43, "C124": -0.46}, "gap_eV": {"r²SCAN+rVV10": 5.23, "HSE06-D3(BJ)": 5.92}, "dipole_e_Å": 0.35}, {"state": "the path's end", "is": "a minimum", "energy_eV": -1.59, "lengths_Å": {"H118–C124": 1.09, "Ga119–O117": 1.84, "O117–H118": 2.61, "Ga119–C124": 3.13}, "bonded_neighbours_Å": {"O117": "Ga119 1.84, Hf110 1.89", "H118": "C124 1.09", "Ga119": "O117 1.84, C120 1.94, C128 1.95", "C124": "H127 1.09, H126 1.09, H125 1.09, H118 1.09"}, "bader_charges_e": {"O117": -1.27, "H118": 0.01, "Ga119": 1.47, "C124": -0.01}, "gap_eV": {"r²SCAN+rVV10": 5.21, "HSE06-D3(BJ)": 5.94}, "dipole_e_Å": 0.32}, {"state": "the surface after the step", "is": "a minimum", "lengths_Å": {"Ga119–O117": 1.84}, "bonded_neighbours_Å": {"O117": "Ga119 1.84, Hf110 1.89", "Ga119": "O117 1.84, C120 1.94, C128 1.95"}, "bader_charges_e": {"O117": -1.27, "Ga119": 1.47}, "gap_eV": {"r²SCAN+rVV10": 5.2, "HSE06-D3(BJ)": 5.95}, "band_edges_from_the_vacuum_eV": {"r²SCAN+rVV10": {"highest_filled": -6.62, "lowest_empty": -1.42}, "HSE06-D3(BJ)": {"highest_filled": -7.23, "lowest_empty": -1.28}}, "dipole_e_Å": 0.2}, {"state": "the leaving gas", "is": "a molecule of CH₄", "lengths_Å": {"H118–C124": 1.09}, "bonded_neighbours_Å": {"H118": "C124 1.09", "C124": "H118 1.09, H127 1.09, H125 1.09, H126 1.09"}, "bader_charges_e": {"H118": -0.01, "C124": 0.02}, "homo_lumo_gap_eV": {"r²SCAN+rVV10": 9.74, "HSE06-D3(BJ)": 10.18}}]}, "structures": {"about": "Positions in Å of the reacting groups and the atoms that hold them, with the vacuum along +z. The slab is periodic in its plane, so two bonded atoms may be printed a cell apart. The minima and saddles are r²SCAN+rVV10's.", "the path's start": "Hf110 2.71 11.40 15.27; O117 1.41 11.15 16.76; H118 1.41 11.63 17.60; Ga119 -0.67 10.46 16.59; C120 -0.41 8.83 15.52; H121 -0.07 9.03 14.51; H122 -1.37 8.31 15.43; H123 0.29 8.13 15.99; C124 -0.95 10.34 18.54; H125 -1.99 10.11 18.77; H126 -0.72 11.28 19.05; H127 -0.34 9.55 18.99; C128 -1.39 12.09 15.69; H129 -0.74 12.36 14.86; H130 -2.39 11.87 15.30; H131 -1.45 12.93 16.39", "the saddle": "Hf110 2.69 11.34 15.35; O117 1.41 10.89 16.69; H118 0.67 10.68 17.61; Ga119 -0.58 10.45 16.26; C120 -0.69 8.68 15.47; H121 -0.34 8.71 14.44; H122 -1.72 8.33 15.46; H123 -0.08 7.96 16.02; C124 -0.48 10.36 18.43; H125 -1.56 10.17 18.37; H126 -0.39 11.25 19.06; H127 -0.06 9.49 18.94; C128 -1.35 12.16 15.70; H129 -0.70 12.56 14.93; H130 -2.35 12.00 15.29; H131 -1.40 12.86 16.54", "the path's end": "Hf110 2.68 11.32 15.36; O117 1.33 10.86 16.61; H118 -0.39 10.37 18.51; Ga119 -0.35 10.54 15.94; C120 -0.72 8.70 15.48; H121 -0.41 8.54 14.44; H122 -1.79 8.48 15.53; H123 -0.17 8.01 16.11; C124 -1.39 10.12 18.86; H125 -2.10 10.04 18.04; H126 -1.73 10.89 19.55; H127 -1.35 9.16 19.38; C128 -1.31 12.23 15.75; H129 -0.70 12.83 15.06; H130 -2.31 12.08 15.35; H131 -1.35 12.75 16.71"}, "run_times": ["search for the lowest product with the learned potential PET-MAD and D3(BJ), 5 runs (117 to 131 atoms): 284 to 1,562 s each on 16 vCPUs (AMD EPYC, Intel Xeon).", "first guesses at the step's saddles with the learned potential PET-MAD and D3(BJ), 5 runs (117 to 131 atoms): 249 to 898 s each on 16 vCPUs (AMD EPYC, Intel Xeon).", "relaxations with a learned potential, and not DFT, 6 runs (115 to 131 atoms): 28 to 66 s each on one shared H100.", "checks of the proposed structures with the learned potential PET-MAD and D3(BJ), 6 runs (117 to 131 atoms): 30 to 920 s each on 8 vCPUs (AMD EPYC, Intel Xeon).", "r²SCAN+rVV10 relaxation in our DFT code, with the learned potential PET-MAD choosing the steps, 32 runs (112 to 131 atoms): 25 to 162 s each on 16 vCPUs (AMD EPYC, Intel Xeon).", "r²SCAN+rVV10 single point in our DFT code, with a search for lower electronic states, 35 runs (112 to 131 atoms): 40 to 184 s each on 16 vCPUs (AMD EPYC, Intel Xeon).", "r²SCAN+rVV10 relaxation of a molecule in our DFT code, with the learned potential PET-MAD choosing the steps, 5 runs (3 to 13 atoms): 12 to 44 s each on 8 vCPUs (AMD EPYC, Intel Xeon).", "r²SCAN+rVV10 single point of a molecule in our DFT code, with a search for lower electronic states, 5 runs (3 to 13 atoms): 15 to 37 s each on 8 vCPUs (AMD EPYC).", "search for the step's paths with the learned potential PET-MAD and D3(BJ) (131 atoms): 4,249 s on 16 vCPUs (AMD EPYC).", "searches for saddles and their ends with a learned potential, and not DFT, 3 runs (131 atoms): 45 to 197 s each on one shared H100.", "turning groups about their bonds, with no energies: 3 s on 4 vCPUs (AMD EPYC).", "r²SCAN+rVV10 search for saddles and their ends in our DFT code, with the learned potential PET-MAD choosing the steps (131 atoms): 2,489 s on 16 vCPUs (AMD EPYC).", "relaxations with the learned potential PET-MAD and D3(BJ), 2 runs (126 atoms): 215 to 240 s each on 16 vCPUs (AMD EPYC).", "rev-vdW-DF2 single point in our DFT code, with a search for lower electronic states, 2 runs (118 to 126 atoms): 55 to 65 s each on 16 vCPUs (AMD EPYC).", "RPBE single point in our DFT code, with a search for lower electronic states, 2 runs (118 to 126 atoms): 33 to 94 s each on 16 vCPUs (AMD EPYC, Intel Xeon).", "HSE06-D3(BJ) single point in our DFT code, with a search for lower electronic states (126 atoms): 14 s on one H100.", "ωB97M-V single point in our DFT code, with a search for lower electronic states (126 atoms): 35 s on one H100.", "rev-vdW-DF2 single point of a molecule in our DFT code, with a search for lower electronic states, 2 runs (5 to 13 atoms): 18 to 20 s each on 8 vCPUs (AMD EPYC).", "RPBE single point of a molecule in our DFT code, with a search for lower electronic states, 2 runs (5 to 13 atoms): 10 to 11 s each on 8 vCPUs (AMD EPYC).", "HSE06-D3(BJ) single point of a molecule in our DFT code, with a search for lower electronic states, 2 runs (5 to 13 atoms): 17 to 38 s each on 8 vCPUs (AMD EPYC).", "ωB97M-V single point of a molecule in our DFT code, with a search for lower electronic states, 2 runs (5 to 13 atoms): 52 to 98 s each on 8 vCPUs (AMD EPYC).", "HSE06-D3(BJ) single point in our DFT code, with a search for lower electronic states (118 atoms): 17 s on one H200.", "ωB97M-V single point in our DFT code, with a search for lower electronic states (118 atoms): 29 s on one H200.", "rev-vdW-DF2 single points on 4 structures in our DFT code, with a search for lower electronic states (131 atoms): 267 s on 16 vCPUs (AMD EPYC).", "RPBE single points on 4 structures in our DFT code, with a search for lower electronic states (131 atoms): 168 s on 16 vCPUs (AMD EPYC).", "HSE06-D3(BJ) single points on 4 structures in our DFT code, with a search for lower electronic states (131 atoms): 52 s on one H200.", "ωB97M-V single points on 4 structures in our DFT code, with a search for lower electronic states (131 atoms): 122 s on one H200.", "r²SCAN+rVV10 force constants by finite differences in our DFT code, 5 runs (118 to 131 atoms): 271 to 1,355 s each on 16 vCPUs (AMD EPYC).", "r²SCAN+rVV10 force constants by finite differences in our DFT code, 2 runs (5 to 13 atoms): 98 to 386 s each on 8 vCPUs (AMD EPYC)."]}